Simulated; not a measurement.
{"formula": "Pt6Zn8Al", "space_group": "R-3", "property": "Bader charges", "method": {"name": "r²SCAN, with Bader's analysis of the density", "program": "our DFT code", "known_error": "In our tests on over 100 crystals, our DFT code's and VASP's mean charges of an element differed by 0.01 e in the median, and by about 0.3 e at most, in perchlorates, where our DFT code's match a calculation with all the electrons."}, "notes": ["A Bader charge is not an oxidation state: in a salt it's usually smaller, and in an alloy it also counts how the atoms share the space.", "Our own script averages the atoms' charges, and gives any maximum of the density on a bond between two like atoms of a non-metal or metalloid to those atoms.", "Electrons between the atoms, as in an electride, count as an atom's unless the density has a maximum there.", "The values leave out spin–orbit coupling."], "structure": {"cell": {"a": 7.319, "c": 15.543}, "sites": [["Pt", "18f", 0.0008, 0.3297, 0.0514], ["Zn", "6c", 0, 0, 0.3321], ["Zn", "18f", -0.0004, 0.3341, 0.8799], ["Al", "3a", 0, 0, 0]], "relaxed_in": "r²SCAN", "starting_structure": "a calculated one from the Alexandria database"}, "values": {"mean_charges_e": {"Pt": -1.12, "Zn": 0.57, "Al": 2.12}, "mean_basin_volumes_Å3": {"Pt": 21.9, "Zn": 12.9, "Al": 5.8}}, "ground_state": {"method": "r²SCAN", "program": "our DFT code", "energy_above_hull_meV_per_atom": 92, "magnetic_order": "none"}, "run_times": {"this_property": ["Our DFT code, r²SCAN single point with Bader charges (15 atoms, 448 k-points): 20 s on 16 vCPUs (Intel Xeon)."]}}